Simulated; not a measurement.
{"formula": "K2BiF5", "space_group": "Pnma", "property": "effective masses", "method": {"name": "r²SCAN without spin–orbit coupling or phonons, as the bare bands' conductivity masses, averaged over each edge's carriers at 300 K", "program": "The DFT code and BoltzTraP2 26.3.1"}, "notes": ["A carrier's mass is the harmonic mean over directions.", "The distance to the next band is the least at one k-point, among the states within 0.1 eV of the edge.", "Spin–orbit coupling on its heavy atoms can change the masses markedly.", "The remaining notes are on the crystal's structure and ground state.", "Without spin–orbit coupling, the gap in r²SCAN of a compound of Pb, Bi or Po can be far wider than the real one, as it is in PbTe and Bi₂Te₃.", "With spin–orbit coupling a gap in r²SCAN is usually too narrow, so it needn't be nearer the real one than the gap without."], "caution": "Some of these results are doubtful; see the notes after them.", "values": {"electron_mass_mₑ": 1.2, "electron_masses_by_direction_mₑ": {"along a": 0.76, "along c": 1.3, "along b": 1.9}, "electron_density_of_states_mass_mₑ": 1.2, "effective_density_of_conduction_states_at_300_K_per_cm3": 3.4e+19, "conduction_bottom_at": "Γ", "distance_to_the_next_conduction_band_eV": 0.61, "hole_mass_mₑ": 7.5, "hole_masses_by_direction_mₑ": {"along b": 3.2, "along c": 20, "along a": 24}, "hole_density_of_states_mass_mₑ": 7.4, "effective_density_of_valence_states_at_300_K_per_cm3": 5.1e+20, "valence_top_at": "Γ", "distance_to_the_next_valence_band_eV": 0.0}, "structure": {"cell": {"a": 11.195, "b": 7.514, "c": 6.617}, "sites": [["K", "8d", 0.1689, 0.0022, 0.0078], ["Bi", "4c", 0.044, 0.25, 0.5682], ["F", "4c", 0.1713, 0.25, 0.3143], ["F", "4c", 0.2189, 0.25, 0.7256], ["F", "4c", 0.4933, 0.25, 0.5967], ["F", "8d", 0.0951, 0.5414, 0.6176]], "relaxed_in": "r²SCAN", "starting_structure": "a calculated one from the Materials Project"}, "ground_state": {"method": "r²SCAN", "program": "dft", "energy_above_hull_meV_per_atom": 0, "magnetic_order": "none"}, "notes_on_the_results": {"notes": ["The remaining notes are on the crystal's structure and ground state.", "Learned potentials relaxed some other structures of this formula and put them higher, and DFT didn't calculate them, so one may still be lower.", "The ground state's band edges weren't searched for again with spin–orbit coupling, so its gap with that may be too wide."], "on_the_method": {"known_error": "We have no test on bands as narrow as its holes', whose masses depend strongly on the functional, and whose real carriers often hop as small polarons."}}, "run_times": {"this_property": ["r²SCAN single point with band energies, 6 runs (32 atoms, 18 k-points): from 15 s (bands at 24 k-points) to 70 s (bands at 320 k-points) on 16 vCPUs (AMD EPYC), summing to 4.2 min.", "BoltzTraP2, band interpolation and Boltzmann transport (32 atoms, 6 bands, 441 irreducible k-points): 8 s on 4 vCPUs (AMD EPYC).", "Together these used 67 vCPU-minutes."]}}